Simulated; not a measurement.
{"formula": "Bi4MnSe7", "space_group": "Cm", "property": "phonon spectrum", "method": {"name": "harmonic phonons by finite displacements in r²SCAN+rVV10", "program": "Our DFT code for the forces and phonopy 4.13 for the interpolation, with our own scripts for the force constants and sums", "known_error": "In our tests of r²SCAN, 11 of 136 crystals with a measured structure had an imaginary mode, and in 7 crystals whose lowest mode was at 20i to 73i cm⁻¹, VASP's lay within 9 cm⁻¹ of it."}, "notes": ["The force constants are from frozen waves at 8 distinct wavevectors, on a superlattice that is at least 8 Å across.", "Its magnetic state has less symmetry than its space group, as has any distortion that comes with it, which can split modes, and where it makes two kinds of one named point, the softer is listed.", "The LO–TO splitting is from Born charges and ε∞ found by perturbation theory in our DFT code with PBEsol+U, on the crystal as relaxed in PBEsol+U, with a U of 3.9 eV on Mn, so the longitudinal modes and the highest frequency are less sure than the rest.", "The optical frequencies at Γ are without the shift of the longitudinal modes.", "The zone's boundary is listed only where a wave doubles the cell.", "The dispersion's lines are in the reciprocal axes of the conventional cell, and run from Γ up to the wave that doubles the primitive cell. A point with * is interpolated, which is least sure for the lowest branches, and can make a real mode imaginary. At ζ = 0 the longitudinal modes have their shift for that direction. On a superlattice under 10 Å across, a low mode with * can be off by half or more, as one was in our test of HfVGe. The moments make some equivalent directions unlike. Each line is only one of those, and its indices don't say which.", "A negative frequency is an imaginary one.", "Wavevectors q are in the reciprocal axes of the conventional cell.", "The vibrations are calculated without spin–orbit coupling, which can shift them with such heavy atoms.", "The remaining notes are on the crystal's structure and ground state.", "A non-collinear magnetic order, of which none was calculated, may be lower.", "The ground state's band edges weren't searched for again with spin–orbit coupling, so its gap with that may be too wide. The ground state's two gaps alone don't show whether spin–orbit coupling has inverted the bands.", "Without spin–orbit coupling, the gap in r²SCAN+rVV10 of a compound of Pb, Bi or Po can be far wider than the real one, as it is in PbTe and Bi₂Te₃.", "With spin–orbit coupling a gap in r²SCAN+rVV10 is usually too narrow, unless the bands are inverted, so it needn't be nearer the real one than the gap without.", "r²SCAN+rVV10 can choose the wrong magnetic order, or give one to a crystal that really has none."], "caution": "Some of these results are doubtful; see the notes after them.", "structure": {"cell": {"a": 13.452, "b": 4.096, "c": 12.434, "beta": 105.13}, "sites": [["Bi", "2a", 0, 0, 0], ["Bi", "2a", 0.1441, 0, 0.4313], ["Bi", "2a", 0.309, 0, 0.1499], ["Bi", "2a", 0.6507, 0, 0.7406], ["Mn", "2a", 0.8886, 0, 0.5664], ["Se", "2a", 0.0147, 0, 0.7658], ["Se", "2a", 0.281, 0, 0.6393], ["Se", "2a", 0.3438, 0, 0.9397], ["Se", "2a", 0.5187, 0, 0.5261], ["Se", "2a", 0.662, 0, 0.0285], ["Se", "2a", 0.7653, 0, 0.3679], ["Se", "2a", 0.9653, 0, 0.2151]], "relaxed_in": "r²SCAN+rVV10", "starting_structure": "a calculated one from the Alexandria database"}, "values": {"has_imaginary_modes": true, "most_imaginary_frequency_cm-1": -10, "most_imaginary_at": "q = (0, 0, 1/2)", "highest_frequency_cm-1": 223, "optical_frequencies_at_gamma_cm-1": [11, 27, 39, 41, 50, 51, 56, 63, 67, 70, 74, 82, 86, 95, 96, 104, 110, 115, 117, 127, 131, 139, 143, 146, 152, 155, 159, 161, 168, 174, 178, 185, 216], "highest_longitudinal_frequency_at_gamma_cm-1": 223, "frequencies_at_zone_boundary_cm-1": {"q = (0, 0, 1/2)": [-10, 16, 17, 23, 32, 36, 38, 49, 51, 62, 66, 66, 70, 73, 83, 86, 96, 98, 104, 109, 115, 116, 130, 132, 141, 143, 152, 155, 156, 161, 164, 170, 177, 183, 185, 223], "q = (1, 0, 1/2)": [23, 25, 29, 31, 32, 38, 40, 45, 52, 60, 66, 70, 81, 82, 83, 96, 96, 108, 111, 117, 121, 127, 131, 132, 140, 142, 146, 152, 157, 163, 170, 170, 176, 181, 187, 218], "q = (1, 0, 0)": [26, 29, 29, 32, 34, 38, 40, 45, 54, 59, 64, 70, 79, 82, 84, 96, 97, 108, 111, 114, 127, 127, 131, 135, 140, 140, 146, 150, 156, 164, 167, 172, 177, 178, 189, 218], "q = (1/2, 1/2, 1/2)": [32, 39, 40, 45, 47, 50, 54, 57, 60, 63, 72, 79, 82, 89, 98, 98, 99, 102, 107, 116, 120, 122, 128, 135, 140, 143, 147, 149, 150, 156, 158, 166, 167, 169, 177, 214], "q = (1/2, 1/2, 0)": [33, 39, 39, 45, 48, 51, 54, 58, 60, 65, 72, 77, 82, 88, 94, 99, 100, 100, 107, 115, 122, 124, 129, 135, 143, 145, 147, 150, 153, 155, 157, 162, 165, 169, 178, 213]}, "dispersion_cm-1": {"(ζ, 0, 0)": {"ζ = 0": [0, 0, 0, 11, 27, 39, 45, 50, 51, 58, 66, 67, 70, 74, 82, 86, 95, 104, 106, 115, 116, 127, 131, 137, 143, 145, 149, 152, 156, 161, 163, 169, 176, 183, 185, 219], "ζ = 1/2*": [20, 21, 25, 29, 36, 37, 41, 48, 50, 53, 64, 70, 72, 82, 88, 89, 99, 102, 112, 114, 118, 122, 131, 137, 142, 143, 149, 151, 156, 161, 166, 171, 176, 181, 188, 219], "ζ = 1": [26, 29, 29, 32, 34, 38, 40, 45, 54, 59, 64, 70, 79, 82, 84, 96, 97, 108, 111, 114, 127, 127, 131, 135, 140, 140, 146, 150, 156, 164, 167, 172, 177, 178, 189, 218]}, "(0, ζ, 0)": {"ζ = 0": [0, 0, 0, 12, 27, 39, 41, 50, 53, 55, 63, 70, 74, 81, 82, 95, 96, 104, 110, 115, 117, 127, 131, 139, 141, 146, 151, 155, 159, 161, 162, 168, 174, 178, 185, 216], "ζ = 1/12*": [-6, 10, 24, 26, 30, 39, 47, 49, 55, 56, 63, 69, 75, 82, 90, 95, 100, 102, 111, 116, 117, 125, 131, 138, 141, 145, 149, 153, 158, 160, 164, 166, 172, 176, 184, 216], "ζ = 1/2*": [33, 38, 41, 45, 48, 50, 55, 58, 62, 68, 69, 77, 81, 87, 92, 96, 104, 106, 110, 117, 120, 124, 126, 131, 138, 141, 147, 151, 155, 156, 159, 163, 166, 170, 178, 213], "ζ = 1": [26, 29, 29, 32, 34, 38, 40, 45, 54, 59, 64, 70, 79, 82, 84, 96, 97, 108, 111, 114, 127, 127, 131, 135, 140, 140, 146, 150, 156, 164, 167, 172, 177, 178, 189, 218]}, "(0, 0, ζ)": {"ζ = 0": [0, 0, 0, 11, 29, 39, 42, 51, 51, 56, 66, 69, 70, 75, 84, 86, 95, 96, 104, 110, 115, 118, 127, 131, 141, 143, 152, 155, 157, 161, 165, 168, 177, 181, 186, 222], "ζ = 1/4*": [-8, 10, 14, 18, 27, 39, 41, 49, 51, 59, 66, 68, 70, 73, 83, 86, 95, 97, 104, 110, 115, 117, 129, 131, 141, 143, 152, 155, 157, 161, 165, 169, 177, 182, 186, 223], "ζ = 1/2": [-10, 16, 17, 23, 32, 36, 38, 49, 51, 62, 66, 66, 70, 73, 83, 86, 96, 98, 104, 109, 115, 116, 130, 132, 141, 143, 152, 155, 156, 161, 164, 170, 177, 183, 185, 223]}}, "density_of_states": {"bin_width_cm-1": 20, "percent_of_modes": [1, 10, 13, 11, 10, 12, 13, 14, 12, 1, 3, 0], "percent_imaginary": "<0.1"}, "mean_frequency_cm-1": null, "zero_point_energy_meV_per_atom": null, "vibrational_entropy_J_per_K_mol_atoms": null, "isochoric_heat_capacity_J_per_K_mol_atoms": null}, "ground_state": {"method": "r²SCAN+rVV10", "program": "our DFT code", "energy_above_hull_meV_per_atom": 21, "magnetic_order": "antiferromagnetic"}, "notes_on_the_results": {"notes": ["There are imaginary modes at 1 of the 8 wavevectors that were calculated. The lowest calculated mode is 10i cm⁻¹ at q = (0, 0, 1/2). It has 62% of its kinetic energy on Bi and 35% on Se, and moves the atoms mostly along b. Bi moves furthest. So the crystal would probably distort at 0 K, unless zero-point motion prevents it. Heat can make such a structure stable, which harmonic phonons can't show.", "The sums over the modes don't count as values, since they need every mode to be real. With every imaginary mode taken as a real one of the same size, the sums over the zone give a mean frequency of 107 cm⁻¹, a zero-point energy of 19.9 meV per atom, and at 298 K an entropy of 45.3 and a heat capacity of 24.3 J/(K·mol of atoms). The lowest gap in the spectrum runs from 189 to 213 cm⁻¹.", "The forces are those of its calculated antiferromagnetic order at 0 K.", "The remaining notes are on the crystal's structure and ground state.", "Another structure of this formula, one built by analogy with a form of Bi₄MnS₇, in space group C2/m, lies 10 meV per atom below the crystal."]}, "run_times": {"this_property": ["Our DFT code, r²SCAN+rVV10 single point, 325 runs (spin-polarised): from 50 s (24 atoms, 96 k-points) to 21 min (48 atoms, 48 k-points) on 16 vCPUs, summing to 31 h.", "Our DFT code, PBEsol+U single point, 3 runs (24 atoms, spin-polarised): from 14 s (18 k-points) to 67 s (72 k-points) on 16 vCPUs, summing to 1.9 min.", "Our DFT code, PBEsol+U relaxation, 2 runs (24 atoms, spin-polarised): 26 s (32 k-points, 2 steps) and 3.5 min (40 k-points, 12 steps) on 16 vCPUs.", "Our DFT code, PBEsol+U single point with band energies, 3 runs (24 atoms, 72 k-points, spin-polarised): from 70 s (bands at 45 k-points) to 4.6 min (bands at 129 k-points) on 16 vCPUs, summing to 10 min.", "Our DFT code, PBEsol+U DFPT permittivity and Born charges with their ground state (24 atoms, 72 k-points, 168-point k-mesh for the density and further k-points of its own for the field's response, spin-polarised): 20 min on 32 vCPUs (Intel Xeon).", "phonopy, phonon spectrum and thermal properties from given force constants (12 atoms): 5 s on 4 vCPUs (AMD EPYC).", "phonopy, phonon density of states from given force constants (12 atoms): 3 s on 4 vCPUs (AMD EPYC).", "phonopy, phonon dispersion from given force constants (12 atoms): 2 s on 4 vCPUs (AMD EPYC).", "Together these used 511 vCPU-hours."]}}